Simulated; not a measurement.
{"formula": "SrCa3Hf4O12", "space_group": "Pm", "property": "electric field gradients and quadrupole couplings", "method": {"name": "r²SCAN", "program": "dft", "known_error": "In our tests on 74 crystals, 83 quadrupole couplings of various elements lay typically 10% from the measured ones, and within 25% four times in five, though small ones can be far off."}, "notes": ["The gradients are for atoms at rest. Vzz is the tensor's principal value of largest size. A coupling is the size of eQVzz/h, for the isotope's tabulated quadrupole moment Q (Stone, IAEA, INDC(NDS)-0833, 2021). A site's number counts its element's sites in the structure's order.", "Spin–orbit coupling is left out, which can move the gradients at and beside Hf. In our tests it moved some heavy elements' by next to nothing, and Bi's in Bi₂Se₃ by over half.", "The remaining notes are on the crystal's structure and ground state.", "The gap in r²SCAN is typically 20 to 30% too narrow, by our tests."], "caution": "Some of these results are doubtful; see the notes after them.", "values": {"sites": {"Sr": {"Vzz_1e21_V_per_m2": -4.46, "asymmetry": 0.38, "isotope": "87Sr", "quadrupole_coupling_size_MHz": 32.9, "highest_NQR_line_MHz": 5.41}, "Ca1": {"Vzz_1e21_V_per_m2": -2.82, "asymmetry": 0.02, "isotope": "43Ca", "quadrupole_coupling_size_MHz": 2.78, "highest_NQR_line_MHz": 0.595}, "Ca2": {"Vzz_1e21_V_per_m2": -2.87, "asymmetry": 0.07, "isotope": "43Ca", "quadrupole_coupling_size_MHz": 2.83, "highest_NQR_line_MHz": 0.606}, "Ca3": {"Vzz_1e21_V_per_m2": -1.84, "asymmetry": 0.33, "isotope": "43Ca", "quadrupole_coupling_size_MHz": 1.81, "highest_NQR_line_MHz": 0.384}, "Hf1": {"Vzz_1e21_V_per_m2": -5.59, "asymmetry": 0.67, "isotope": "177Hf", "quadrupole_coupling_size_MHz": 456, "highest_NQR_line_MHz": 92.9}, "Hf2": {"Vzz_1e21_V_per_m2": 4.4, "asymmetry": 0.53, "isotope": "177Hf", "quadrupole_coupling_size_MHz": 359, "highest_NQR_line_MHz": 74.6}, "O1": {"Vzz_1e21_V_per_m2": -0.78, "asymmetry": 0.17, "Vzz_axis": "at 77° to its shortest bond (to Hf)", "isotope": "17O", "quadrupole_coupling_size_MHz": 0.485, "highest_NQR_line_MHz": 0.145}, "O2": {"Vzz_1e21_V_per_m2": -0.23, "asymmetry": 0.3, "Vzz_axis": "towards a neighbouring Ca", "isotope": "17O", "quadrupole_coupling_size_MHz": 0.142, "highest_NQR_line_MHz": 0.042}, "O3": {"Vzz_1e21_V_per_m2": -0.56, "asymmetry": 0.69, "Vzz_axis": "at 74° to its shortest bond (to Hf)", "isotope": "17O", "quadrupole_coupling_size_MHz": 0.346, "highest_NQR_line_MHz": 0.096}, "O4": {"Vzz_1e21_V_per_m2": -0.5, "asymmetry": 0.79, "Vzz_axis": "at 73° to its shortest bond (to Hf)", "isotope": "17O", "quadrupole_coupling_size_MHz": 0.309, "highest_NQR_line_MHz": 0.085}, "O5": {"Vzz_1e21_V_per_m2": 1.45, "asymmetry": 0.95, "Vzz_axis": "at 89° to its shortest bond (to Hf)", "isotope": "17O", "quadrupole_coupling_size_MHz": 0.897, "highest_NQR_line_MHz": 0.239}, "O6": {"Vzz_1e21_V_per_m2": 1.0, "asymmetry": 0.78, "Vzz_axis": "at 70° to its shortest bond (to Hf)", "isotope": "17O", "quadrupole_coupling_size_MHz": 0.619, "highest_NQR_line_MHz": 0.17}, "O7": {"Vzz_1e21_V_per_m2": 0.71, "asymmetry": 0.67, "Vzz_axis": "at 89° to its shortest bond (to Hf)", "isotope": "17O", "quadrupole_coupling_size_MHz": 0.441, "highest_NQR_line_MHz": 0.123}, "O8": {"Vzz_1e21_V_per_m2": 1.08, "asymmetry": 0.4, "Vzz_axis": "at 85° to its shortest bond (to Hf)", "isotope": "17O", "quadrupole_coupling_size_MHz": 0.671, "highest_NQR_line_MHz": 0.196}}}, "structure": {"cell": {"a": 5.61, "b": 8.022, "c": 5.752, "beta": 89.91}, "sites": [["Sr", "1a", -0.0015, 0, -0.0039], ["Ca", "1a", 0.4754, 0, 0.5063], ["Ca", "1b", 0.4986, 0.5, 0.415], ["Ca", "1b", 0.9782, 0.5, 0.9064], ["Hf", "2c", 0.4884, 0.2531, 0.9591], ["Hf", "2c", 0.9896, 0.2522, 0.4565], ["O", "1a", 0.5664, 0, 0.9201], ["O", "1a", 0.8894, 0, 0.4405], ["O", "1b", 0.0891, 0.5, 0.4894], ["O", "1b", 0.3858, 0.5, 1.0015], ["O", "2c", 0.1965, 0.2093, 0.7491], ["O", "2c", 0.2914, 0.1982, 0.2582], ["O", "2c", 0.6947, 0.3063, 0.6648], ["O", "2c", 0.7904, 0.3024, 0.1591]], "relaxed_in": "r²SCAN", "starting_structure": "a calculated one from the Materials Project"}, "ground_state": {"method": "r²SCAN", "program": "dft", "energy_above_hull_meV_per_atom": 8, "magnetic_order": "none"}, "notes_on_the_results": {"notes": ["By Löwdin's projections, O5's p orbital along the axis of Vzz holds 1.67 electrons, and the two across it 1.68 each on average; O6's p orbital along the axis of Vzz holds 1.67 electrons, and the two across it 1.68 each on average; O8's p orbital along the axis of Vzz holds 1.67 electrons, and the two across it 1.68 each on average. These counts move charge from anions to cations, so they compare only between sites with like neighbours, and to about 0.03 electron. In our tests an imbalance of under 0.2 electron followed the gradient poorly.", "Where the asymmetry is near 1, Vzz's sign and axis say little."]}, "run_times": {"this_property": ["r²SCAN single point with electric field gradients (20 atoms, 150 k-points): 16 s on 16 vCPUs (AMD EPYC).", "r²SCAN single point (20 atoms, 150 k-points): 27 s on 16 vCPUs (AMD EPYC).", "Together these used 11 vCPU-minutes."]}}